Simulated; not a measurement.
{"formula": "AlF3", "space_group": "Im-3", "property": "Seebeck coefficient against doping and temperature", "of": {"carriers": "holes"}, "method": {"name": "Boltzmann equation at a constant relaxation time, on HSE06's bands with spin–orbit coupling, as our own script fitted them to its levels and r²SCAN's", "program": "The DFT code and BoltzTraP2 26.3.1", "known_error": "In our only tests with gaps over 1 eV in r²SCAN, on three oxides and TiCoSb, whose gaps reach 2.2 eV, it fell short of all 14 measured coefficients, typically by a third."}, "notes": ["BoltzTraP2 interpolated the bands from 73 k-points that symmetry leaves distinct, and misses further points near the edges by about 1 meV.", "Each mass is that of one parabolic band with as many holes and the same conductivity or Seebeck coefficient.", "While one sign of carrier conducts, the coefficient depends on how the relaxation time changes with energy, and not on its length. The second set of values has scattering in proportion to the density of states, which in doped crystals missed measurements by more, nearly always falling short, and sometimes had the wrong sign.", "Doping only moves the Fermi level in the static crystal's bands, which is crude at 10²¹ per cm³. Phonon drag and polarons are left out, and whether the crystal can be so doped or so heated isn't calculated.", "The remaining notes are on the crystal's structure and ground state.", "The gap of a halide in r²SCAN is typically 25 to 35% too narrow, by our tests."], "caution": "Some of these results are doubtful; see the notes after them.", "values": {"net_doping_per_cm3": [1e+18, 1e+19, 1e+20, 1e+21], "seebeck_coefficient_microvolt_per_K": {"300 K": [818, 620, 422, 229], "600 K": [878, 679, 481, 282], "900 K": [903, 705, 507, 308]}, "seebeck_coefficient_with_scattering_by_density_of_states_microvolt_per_K": {"300 K": [756, 557, 362, 190], "600 K": [860, 661, 464, 270], "900 K": [893, 695, 497, 299]}, "conductivity_over_relaxation_time_1e18_per_ohm_m_s": {"300 K": [0.0054, 0.054, 0.54, 5.3], "600 K": [0.0048, 0.048, 0.48, 4.8], "900 K": [0.0043, 0.043, 0.43, 4.2]}, "fermi_level_below_the_valence_band_top_eV": {"300 K": [-0.18, -0.12, -0.06, 0.01], "600 K": [-0.41, -0.29, -0.17, -0.05], "900 K": [-0.66, -0.48, -0.3, -0.12]}, "conductivity_mass_in_electron_masses": {"300 K": [5.2, 5.2, 5.2, 5.3], "600 K": [5.8, 5.8, 5.8, 5.9], "900 K": [6.6, 6.6, 6.6, 6.7]}, "seebeck_mass_in_electron_masses": {"300 K": [12, 12, 12, 12], "600 K": [9.8, 9.8, 9.8, 9.5], "900 K": [8.0, 8.0, 8.0, 7.8]}, "highest_power_factor_over_relaxation_time_1e10_W_per_m_K2_s": {"300 K": 28, "600 K": 38, "900 K": 40}, "doping_at_that_power_factor_per_cm3": {"300 K": 1e+21, "600 K": 1e+21, "900 K": 1e+21}, "seebeck_coefficient_at_that_power_factor_microvolt_per_K": {"300 K": 229, "600 K": 282, "900 K": 308}, "gap_of_these_bands_eV": 10.41}, "structure": {"cell": {"a": 7.064}, "sites": [["Al", "8c", 0.25, 0.25, 0.25], ["F", "24g", 0, 0.2125, 0.2829]], "relaxed_in": "r²SCAN", "starting_structure": "a calculated one from the Open Quantum Materials Database"}, "ground_state": {"method": "r²SCAN", "program": "dft", "energy_above_hull_meV_per_atom": 0, "magnetic_order": "none"}, "notes_on_the_results": {"notes": ["The holes are so heavy that they may hop rather than move in bands, which the calculation assumes.", "The bands are r²SCAN's, corrected by a fit to HSE06's own levels at 36 k-points. Near the edges the fit misses a point that is left out of it by about 2 meV, on average.", "The bands have a gap of 10.41 eV, against a gap of 8.95 eV in r²SCAN with spin–orbit coupling.", "Within 0.3 eV of their top, the valence bands have maxima at Γ (one valley, shared by 2 bands), at H (one valley, shared by 2 bands, 0.02 eV lower) and at H (one valley, 0.06 eV lower). Valleys with a barrier of under 15 meV between them count as one.", "The highest power factor is sought among the dopings of 10¹⁷ to 10²¹ per cm³ that give the coefficient the carriers' own sign, and leave the Fermi level within 0.5 eV of the gap. At 300, 600 and 900 K it is still rising at one of those limits."]}, "run_times": {"this_property": ["r²SCAN+SOC single point with band energies, 4 runs (16 atoms, 4×4×4 k-mesh): from 8 s (bands at 18 k-points) to 15 s (bands at 60 k-points) on 16 vCPUs (Intel Xeon), summing to 42 s.", "r²SCAN+SOC single point with band energies (16 atoms, 4×4×4 k-mesh, bands at 4 k-points): 11 s on 4 vCPUs (Intel Xeon).", "Gaussian-process model of a hybrid's correction to the bands, 3 runs: 1 to 2 s each on 4 vCPUs (AMD EPYC), summing to 4 s.", "HSE06+SOC single point with band energies, 2 runs (16 atoms, 3×3×3 k-mesh, light settings): 56 s (bands at 14 k-points) and 83 s (bands at 18 k-points) on 16 vCPUs (Intel Xeon).", "BoltzTraP2, band interpolation and Boltzmann transport (16 atoms, 16 bands, 73 irreducible k-points): 9 s on 4 vCPUs (AMD EPYC).", "BoltzTraP2, band interpolation and search for valleys (16 atoms, 16 bands, 73 irreducible k-points): 3 s on 4 vCPUs (AMD EPYC).", "Together these used 50 vCPU-minutes."]}}